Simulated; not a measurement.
{"formula": "PbSe", "space_group": "Fm-3m", "property": "refractive index and optical absorption", "method": {"name": "r²SCAN+rVV10 by independent particles, moved to HSE06's gap, without excitons, local fields, phonons or spin–orbit coupling", "program": "dft", "known_error": "In our test on PbTe, whose gap spin–orbit coupling nearly closes, this method falsely made it a solar cell of 28% efficiency."}, "notes": ["If p, d or f levels of Pb form a band edge, spin–orbit coupling mixes them, which can brighten a weak or forbidden transition, though not one that parity forbids.", "The onsets share the error of HSE06's gap. In our tests on 56 compounds of Tl, Pb or Bi, HSE06 without spin–orbit coupling missed the measured gap by 0.5 eV on average, and was usually too wide.", "The remaining notes are on the crystal's structure and ground state.", "Without spin–orbit coupling, the gap in r²SCAN+rVV10 of a compound of Pb, Bi or Po can be far wider than the real one, as it is in PbTe and Bi₂Te₃.", "With spin–orbit coupling a gap in r²SCAN+rVV10 is usually too narrow, so it needn't be nearer the real one than the gap without."], "caution": "Some of these results are doubtful; see the notes after them.", "structure": {"cell": {"a": 6.14}, "sites": [["Pb", "4a", 0, 0, 0], ["Se", "4b", 0.5, 0.5, 0.5]], "relaxed_in": "r²SCAN+rVV10", "starting_structure": "a measured one from the Crystallography Open Database"}, "values": {"refractive_index_at_long_wavelengths": 4.1, "electronic_permittivity": 16.8, "refractive_index_at_589_nm": 5.34, "abbe_number": null, "onset_of_direct_absorption_at_1_per_μm_eV": 0.94, "onset_above_band_gap_eV": 0.21, "onset_of_direct_absorption_at_10_per_μm_eV": 1.77, "direct_absorption_at_589_nm_per_μm": 22, "efficiency_of_an_ideal_solar_cell_0.5_μm_thick_by_direct_absorption_percent": 20.9}, "measured": ["The measured electronic permittivity is 23, from the refractive index (quoted by Egerton, thesis, 1968).", "Measured: electronic permittivity 22.9 (298 K).", "Measured: electronic permittivity 22.9 (NaCl type, 300 K).", "Measured: electronic permittivity 25.2 (rock-salt).", "Measured: refractive index 4.69 (extrapolated to infinite wavelength).", "Measured: refractive index 4.65 (at 1240 nm).", "Measured: refractive index 4.6 (at 3000 nm)."], "ground_state": {"method": "r²SCAN+rVV10", "program": "dft", "energy_above_hull_meV_per_atom": 0, "magnetic_order": "none"}, "notes_on_the_results": {"notes": ["Spin–orbit coupling takes much of HSE06's gap, so this spectrum, which lacks it, may be far from the real one.", "Every transition is moved up by 0.16 eV, which makes the least direct gap 0.72 eV, as in HSE06. That is also its band gap.", "The transition across r²SCAN+rVV10's least direct gap, at L, is weak: its Kane energy 2|p|²/m is 0.86 eV, as a mean over polarisations. The first transition at that point whose mean Kane energy is 1 eV or more lies 1.36 eV higher.", "Up to 8 eV, the mean ε₂, smoothed, has peaks of 44 at 3.0 eV and 3.8 at 7.5 eV.", "Light of 589 nm lies above the direct gap, so the index there is the real part of a complex one, which we haven't tested and which can change fast with the wavelength. The index rises by 0.7046 from 656 to 486 nm, for an Abbe number of 6.2, which doesn't count, since the crystal absorbs at or near those wavelengths.", "Sunlight (AM1.5G) offers 59.4 mA/cm² above the band gap of 0.72 eV, of which a film 500 nm thick on a mirror, with no reflection at its front, absorbs 51.5. With only the radiative loss of a perfect absorber with that gap, a film's efficiency would be 20.9%.", "Spin–orbit coupling, which is left out, narrows the least direct gap by 0.57 eV, and may move the onsets by as much. A solar cell's efficiency could be far from this one.", "Spin–orbit coupling may invert these bands, which would make this spectrum's edge false.", "The remaining notes are on the crystal's structure and ground state.", "An estimate puts this formula's other structure higher. It rests on a stored DFT result in the DFT code's r²SCAN+rVV10."]}, "run_times": {"this_property": ["HSE06 single point (2 atoms, 6×6×6 k-mesh): 4 s on 16 vCPUs (Intel Xeon).", "r²SCAN+rVV10 single point with independent-particle optics, 2 runs (2 atoms, 8×8×8 k-mesh): 3 s (1 k-point for the optics, 5 empty bands) and 10 s (12 empty bands) on 4 vCPUs (Intel Xeon).", "Together these used 1.9 vCPU-minutes."]}}